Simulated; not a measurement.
{"formula": "CuAu2ZnGa", "space_group": "P2_1/m", "property": "electric field gradients and quadrupole couplings", "method": {"name": "r²SCAN", "program": "dft", "known_error": "These runs use's own PAW data, which differ from the ground state's."}, "notes": ["The gradients are for atoms at rest. Vzz is the tensor's principal value of largest size. A coupling is the size of eQVzz/h, for the isotope's tabulated quadrupole moment Q (Stone, IAEA, INDC(NDS)-0833, 2021). A site's number counts its element's sites in the structure's order.", "Spin–orbit coupling is left out, which can move the gradients at and beside Au. In our tests it moved some heavy elements' by next to nothing, and Bi's in Bi₂Se₃ by over half."], "caution": "Some of these results are doubtful; see the notes after them.", "structure": {"cell": {"a": 6.332, "b": 3.756, "c": 6.412, "beta": 89.69}, "sites": [["Cu", "2e", 0.2148, 0.25, 0.2582], ["Au", "2e", 0.6722, 0.25, 0.4689], ["Au", "2e", 0.8226, 0.25, 0.0348], ["Zn", "2e", 0.0514, 0.25, 0.6605], ["Ga", "2e", 0.4581, 0.25, 0.8287]], "relaxed_in": "r²SCAN", "starting_structure": "a calculated one from the Alexandria database"}, "values": {"sites": {"Cu": {"Vzz_1e21_V_per_m2": 2.92, "asymmetry": 0.61, "isotope": "63Cu", "quadrupole_coupling_size_MHz": 15.6, "highest_NQR_line_MHz": 8.25}, "Au1": {"Vzz_1e21_V_per_m2": 2.26, "asymmetry": 0.9, "Vzz_axis": "along b", "isotope": "197Au", "quadrupole_coupling_size_MHz": 29.9, "highest_NQR_line_MHz": 16.9}, "Au2": {"Vzz_1e21_V_per_m2": 5.64, "asymmetry": 0.16, "Vzz_axis": "along b", "isotope": "197Au", "quadrupole_coupling_size_MHz": 74.6, "highest_NQR_line_MHz": 37.5}, "Zn": {"Vzz_1e21_V_per_m2": -1.62, "asymmetry": 0.64, "isotope": "67Zn", "quadrupole_coupling_size_MHz": 4.78, "highest_NQR_line_MHz": 1.34}, "Ga": {"Vzz_1e21_V_per_m2": -2.67, "asymmetry": 0.84, "isotope": "69Ga", "quadrupole_coupling_size_MHz": 11.0, "highest_NQR_line_MHz": 6.13}}}, "ground_state": {"method": "r²SCAN", "program": "dft", "energy_above_hull_meV_per_atom": 60, "magnetic_order": "none"}, "notes_on_the_results": {"notes": ["At Au1, a coarser mesh of k-points changes the gradient by 6%.", "By Löwdin's projections in the DFT code, Au1's d orbitals hold 9.69 electrons, and dxy + dx²−y² − (dxz + dyz)/2 − dz² is 0.00, with z along the axis of Vzz; Au2's d orbitals hold 9.67 electrons, and dxy + dx²−y² − (dxz + dyz)/2 − dz² is 0.00, with z along the axis of Vzz. These counts move charge from anions to cations, so they compare only between sites with like neighbours, and to about 0.03 electron. A positive imbalance makes Vzz more positive, but uneven p orbitals, which aren't counted, often outweigh it.", "The gradient at Au1 and Au2 is less sure than the known error says. Those of linear gold(I) were 11 to 38% too small, and those of square-planar gold(III) up to 1.9 mm/s off, most of all where the measured one is near zero.", "At Cu, Zn and Ga, a coarser mesh of k-points may change the gradient by up to a quarter, or by 0.04 × 10²¹ V/m² where it is small.", "Where the asymmetry is near 1, Vzz's sign and axis say little."]}, "run_times": {"this_property": ["r²SCAN single point with electric field gradients (10 atoms, 2,430 k-points): 31 s on 16 vCPUs (Intel Xeon).", "r²SCAN single point with electric field gradients on a coarser k-mesh as a check (10 atoms, 1,176 k-points): 73 s on 4 vCPUs (Intel Xeon).", "r²SCAN single point (10 atoms, 560 k-points): 31 s on 16 vCPUs (Intel Xeon).", "Together these used 21 vCPU-minutes."]}}